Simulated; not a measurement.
{"formula": "HfFe4Ir", "space_group": "F-43m", "property": "relaxed structure and formation energy", "method": {"name": "r²SCAN", "program": "dft", "known_error": "On magnetic metals in our tests, it missed measured formation enthalpies by 0.08 eV per atom and volumes by 2% on average. Its competing phases and elements may have used any of our builds. Put on one zero, their energies agreed within 0.13 meV per atom in nine of ten, but about one magnetic run in fifty ended in another state."}, "notes": ["A learned potential took the relaxation's first steps, and DFT finished it. No distortion of lower symmetry was looked for, except any that an order of spins or orbitals brings, so the crystal may be unstable against one.", "The values with spin–orbit coupling rest on a further run, with no atom moved and the spins started along c. All the others leave it out.", "The hull is built from a list of measured and predicted phases of these elements, in the same method. Most of those were relaxed by a learned potential and then loosely by DFT, which in a few left the potential's cell as it was.", "In our tests the cohesive energies of 22 transition metals missed by 0.4 eV per atom on average, and a compound carries its elements' errors in proportion.", "The states at the Fermi level are averaged over about 0.1 eV.", "The formation energy is relative to hcp Hf, ferromagnetic bcc Fe and fcc Ir.", "Our list of phases has no other structure of this formula, so none was compared.", "r²SCAN puts the magnetic metals Cr, Fe and Co too low in energy beside many of their compounds, so one that has been made can seem unstable, most of all where that element is among its competing phases. In our tests, the formation energies of CoSb, Co₂P, Zr₂Co, HfCo₂, FeGe, FeSi and Cr₃Si lay about 0.1 to 0.2 eV per atom above measured ones, but those of Pt's alloys with Cr or Fe (CrPt₃, FePt, FePt₃ and Fe₃Pt) lay about as far below.", "The magnetic orders were compared without spin–orbit coupling, which is strong on Ir, and can change which is lowest.", "r²SCAN can give a metal moments that are too large, or that the real one lacks, and can choose the wrong order."], "structure": {"cell": {"a": 6.864}, "sites": [["Hf", "4a", 0, 0, 0], ["Fe", "16e", 0.6245, 0.6245, 0.6245], ["Ir", "4c", 0.25, 0.25, 0.25]], "relaxed_in": "r²SCAN", "before_relaxation": {"source": "a calculated one from the Alexandria database", "space_group": "F-43m", "cell": {"a": 6.834}, "sites": [["Hf", "4a", 0, 0, 0], ["Fe", "16e", 0.6249, 0.6249, 0.6249], ["Ir", "4c", 0.25, 0.25, 0.25]]}}, "values": {"formation_energy_eV_per_atom": -0.256, "energy_above_hull_meV_per_atom": 95, "cohesive_energy_eV_per_atom": 5.61, "band_gap_eV": 0.0, "states_at_fermi_level_per_eV_per_atom": 0.68, "unenhanced_sommerfeld_coefficient_mJ_per_K2_per_mol_of_atoms": 1.61, "density_g_per_cm3": 12.2, "volume_Å3_per_atom": 13.47, "magnetic_order": "ferromagnetic", "kind_of_order_is_decided_in_this_method": true, "net_moment_μB_per_formula_unit": 10.5, "formation_energy_with_spin_orbit_eV_per_atom": -0.262, "band_gap_with_spin_orbit_eV": 0.0, "states_at_fermi_level_with_spin_orbit_per_eV_per_atom": 0.68, "dimensions_of_bonding": 3, "is_polar": false, "nearest_neighbours_Å": {"Fe–Fe": 2.42, "Fe–Ir": 2.84, "Hf–Fe": 2.85}, "neighbours": {"Hf": "12 Fe at 2.85 Å and 4 Ir at 2.97 Å", "Fe": "6 Fe (3 at 2.42 and 3 at 2.44 Å), 3 Ir at 2.84 Å and 3 Hf at 2.85 Å [icosahedron]", "Ir": "12 Fe at 2.84 Å and 4 Hf at 2.97 Å"}, "lowest_mixture_of_other_formulas": [{"formula": "Fe", "share_of_atoms": 0.667}, {"formula": "HfIr", "space_group": "Cmcm", "share_of_atoms": 0.333, "formation_energy_eV_per_atom": -1.053, "structure_is_by_analogy": true}], "energy_above_that_mixture_meV_per_atom": 95}, "run_times": {"relaxation_and_ground_state": ["The learned potential PET-OMat, first guess at the structure, which DFT may not use (6 atoms): 8 s on 4 vCPUs (AMD EPYC).", "r²SCAN single point (6 atoms, 5×5×5 k-mesh, spin-polarised): 13 s on 4 vCPUs (AMD EPYC).", "r²SCAN relaxation (6 atoms, 8×8×8 k-mesh, spin-polarised, 6 steps): 24 s on 4 vCPUs (Intel Xeon).", "r²SCAN relaxation, 2 runs (12 atoms, 256 k-points, spin-polarised): 19 s (6 steps) and 38 s (7 steps) on 16 vCPUs (AMD EPYC).", "r²SCAN single point, 10 runs: from 6 s (6 atoms, 8×8×8 k-mesh, light settings) to 81 s (12 atoms, 256 k-points, spin-polarised, light settings) on 4 vCPUs, summing to 4.6 min.", "r²SCAN single point (12 atoms, 500 k-points, spin-polarised): 14 s on 16 vCPUs (AMD EPYC).", "r²SCAN single point with band energies (6 atoms, 10×10×10 k-mesh, bands at 108 k-points, spin-polarised): 22 s on 4 vCPUs (AMD EPYC).", "r²SCAN single point with density of states (6 atoms, 6×6×6 k-mesh, 12×12×12 k-mesh for the density of states, spin-polarised): 14 s on 4 vCPUs (AMD EPYC).", "r²SCAN+SOC single point with density of states (6 atoms, 6×6×6 k-mesh, 12×12×12 k-mesh for the density of states): 23 s on 16 vCPUs (AMD EPYC).", "Together these used 49 vCPU-minutes."]}}